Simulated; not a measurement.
{"formula": "BaCuTeF", "space_group": "P4/nmm", "property": "relaxed structure and ground state", "method": {"name": "HSEsol", "program": "dft", "in_general": "The crystal is relaxed with density functional theory in a plane-wave PAW code, using HSEsol, a hybrid of PBEsol with a quarter of exact exchange at short range, with spin. DFT starts from a learned potential's guess (PET-MAD or PET-OMat) where that lies near the starting structure, and from the starting structure too where the guess goes far. A few collinear magnetic orders are tried wherever a moment survives, and the relaxation keeps the starting symmetry unless such an order lowers it. All this is at 0 K, for perfectly ordered crystals, without zero-point energy, spin–orbit coupling, a Hubbard U or long-range dispersion forces. Here r²SCAN relaxes each crystal first and searches its magnetic orders. HSEsol then relaxes it again on a coarser k-mesh, and its energy is corrected to the usual mesh by the change that r²SCAN shows between the two. In HSE06, where we tested it, that leaves an error of about 2 meV per atom in an insulator, and up to 20 in a metal. Where both functionals give a crystal no moments and a gap of over 0.15 eV, and r²SCAN shows that the coarser mesh displaces its structure, that is corrected in the same way.", "caveats": ["Spin–orbit coupling, which is left out, may narrow this gap. In our tests on 257 tellurides, pooled over methods from PBE and r²SCAN to hybrids and G₀W₀, it took 0.2 eV off the gap in the median, and up to 0.6.", "HSEsol keeps HSE06's screening length, which HSE06's authors chose partly by its agreement with 13 solids' measured band gaps, and this crystal may have been among them."]}, "structure": {"origin_choice": 2, "cell": {"a": 4.378, "c": 9.301}, "sites": [["Ba", "2c", 0.25, 0.25, 0.3438], ["Cu", "2a", 0.75, 0.25, 0], ["Te", "2c", 0.25, 0.25, 0.8382], ["F", "2b", 0.75, 0.25, 0.5]], "relaxed_in": "HSEsol", "starting_structure": "a calculated one from the Materials Project", "before_relaxation": {"space_group": "P4/nmm", "origin_choice": 2, "cell": {"a": 4.449, "c": 9.527}, "sites": [["Ba", "2c", 0.25, 0.25, 0.3412], ["Cu", "2a", 0.75, 0.25, 0], ["Te", "2c", 0.25, 0.25, 0.8409], ["F", "2b", 0.75, 0.25, 0.5]]}}, "values": {"volume_Å3_per_atom": 22.29, "density_g_per_cm3": 6.47, "formation_energy_eV_per_atom": -2.151, "band_gap_eV": 1.85, "least_direct_gap_eV": 1.85, "magnetic_order": "none"}, "notes_on_the_results": {"notes": ["Relaxed BaCuTeF: space group P4/nmm, 8 atoms in the primitive cell, 22.29 Å³ per atom, 6.47 g/cm³", "Neighbours: Ba has 4 F at 2.63 Å and 4 Te at 3.53 Å [BaF₄Te₄ square antiprism]. Cu has 4 Te at 2.66 Å and 4 Cu at 3.10 Å [CuTe₄ tetrahedron]. Te has 4 Cu at 2.66 Å and 4 Ba at 3.53 Å. F has 4 Ba at 2.63 Å. The shortest Ba–Cu distance is 3.88 Å.", "Formation energy: −2.151 eV per atom, from bcc Ba (space group Im-3m), fcc Cu (space group Fm-3m), trigonal Te (space group P3_121) and F₂ molecules.", "Magnetism: no moments.", "r²SCAN had relaxed the crystal to 23.01 Å³ per atom.", "Band gap (HSEsol): 1.85 eV, direct, at Γ. Spin–orbit coupling, which is left out, may narrow this gap. In our tests on 257 tellurides, pooled over methods from PBE and r²SCAN to hybrids and G₀W₀, it took 0.2 eV off the gap in the median, and up to 0.6. On this structure r²SCAN's gap is 1.22 eV, and direct."]}, "run_times": {"this_calculation": ["r²SCAN single point, 4 runs (8 atoms): from 5 s (36 k-points) to 12 s (196 k-points) on 4 vCPUs (AMD EPYC), summing to 33 s.", "r²SCAN relaxation (8 atoms, 75 k-points, 5 steps): 10 s on 4 vCPUs (AMD EPYC).", "HSEsol relaxation (8 atoms, 36 k-points, 7 steps): 2.9 min on 16 vCPUs (Intel Xeon).", "r²SCAN single point with band energies, 2 runs (8 atoms, 64 k-points): 5 s (bands at 3 k-points) and 9 s (bands at 58 k-points) on 4 vCPUs (AMD EPYC).", "HSEsol single point (8 atoms, 72 k-points): 23 s on 16 vCPUs (AMD EPYC).", "Together these used 56 vCPU-minutes."]}}